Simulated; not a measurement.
{"formula": "EuAg5", "space_group": "P6/mmm", "property": "orbital make-up of the electronic states", "method": {"name": "r²SCAN, with Löwdin's projections of the states", "program": "our DFT code", "known_error": "In our tests on 61 crystals, our DFT code and VASP agreed within 0.05 eV on a centre and 1 point on a share nine times in ten, but another choice of orbitals often changes a share by 10 to 60% of itself, and typically moves a centre by 0.1 eV, or by 0.3 for an early metal's d and 0.7 for a metal's p."}, "notes": ["Our DFT code projects the states on free atoms' orbitals, made orthogonal by Löwdin's method, and our own script averages over energy, so counts and shares are approximate.", "A shell's centre is the mean energy of the middle 80% of its filled states, over all its element's atoms, and its marks are the means around their 10% and 90% points. Its count includes its share of the bonds, so a formally empty shell has one too.", "Energies are from the Fermi level, and states are counted down to −12 eV, or −17 for Eu 5d. A shell may have gaps between its marks, so its centre is a mean and needn't be a level. Weight in a distant band can pull a mark far out, and the centre too.", "Densities of states are of both spins, and are converged to about 5%, except beside narrow peaks and in dips. Those at the Fermi level are averaged over about 0.1 eV, so beside a steep edge they take in its tail.", "The d shell of Eu is wide enough to take in part of the neighbours' states, so its weight in the filled states and at the Fermi level can be too high.", "These states are calculated without spin–orbit coupling, which would split Eu 4f.", "The remaining notes are on the crystal's structure and ground state.", "r²SCAN puts Eu's filled 4f levels too high, which narrows the gap of a compound of divalent Eu or closes it, and its volume can be 5% too small.", "r²SCAN can choose the wrong magnetic order in a metal."], "caution": "Some of these results are doubtful; see the notes after them.", "values": {"filled_shells": {"Eu 5d": {"electrons_per_atom": 1.5, "centre_eV": -2.86, "lower_mark_eV": -5.9, "upper_mark_eV": -0.2}, "Eu 4f": {"electrons_per_atom": 6.9, "centre_eV": -0.38, "lower_mark_eV": -0.4, "upper_mark_eV": -0.3}, "Ag 4d": {"electrons_per_atom": 9.8, "centre_eV": -4.94, "lower_mark_eV": -6.1, "upper_mark_eV": -3.7}}, "states_at_the_fermi_level_per_eV_per_atom": 0.48, "mean_states_per_eV_per_atom_in_ranges_from_the_fermi_level": {"−1.5 to 0 eV": 1.04, "−0.3 to 0 eV": 0.55, "0 to 0.3 eV": 0.43, "0 to 1.5 eV": 0.47}, "shares_at_the_fermi_level_percent": {"Eu 5d": 31, "Eu 4f": 12, "Ag 4d": 9, "the rest": 48}, "states_at_the_fermi_level_per_eV_per_atom_of_its_element": {"Eu 5d": 0.89, "Eu 4f": 0.33, "Ag 4d": 0.054}}, "structure": {"cell": {"a": 5.635, "c": 4.629}, "sites": [["Eu", "1a", 0, 0, 0], ["Ag", "2c", "1/3", "2/3", 0], ["Ag", "3g", 0.5, 0, 0.5]], "relaxed_in": "r²SCAN", "starting_structure": "a measured one from the Crystallography Open Database"}, "ground_state": {"method": "r²SCAN", "program": "our DFT code", "energy_above_hull_meV_per_atom": 0, "magnetic_order": "ferromagnetic"}, "notes_on_the_results": {"notes": ["Within 1.5 eV of the Fermi level the density of states, per eV and atom and averaged over about 0.1 eV, is highest (5.61) at −0.40 eV. It stays above half of that from −0.47 to −0.28 eV. Within 1.5 eV of the Fermi level it is lowest (0.23) at the lower end of that range.", "The rest of the states lies in shells that aren't named, such as most elements' outer s, or in no orbital, as between the atoms. At the Fermi level it is so large that the named shells are a poor description. Most metals' empty p shells aren't projected on, so their neighbours' counts and shares take in part of that weight."]}, "run_times": {"this_property": ["Our DFT code, r²SCAN single point with density of states (6 atoms, 392 k-points, 14×14×14 k-mesh for the density of states, spin-polarised): 23 s on 16 vCPUs (AMD EPYC)."]}}